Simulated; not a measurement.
{"formula": "Na2YAcS4", "space_group": "P2/m", "property": "relaxed structure and formation energy", "method": {"name": "r²SCAN+rVV10", "program": "dft", "known_error": "On compounds with a large volume per atom in our tests, it missed measured formation enthalpies by 0.06 eV per atom and volumes by 1.7% on average."}, "notes": ["A learned potential took the relaxation's first steps, and DFT finished it. No distortion of lower symmetry was looked for, except any that an order of spins or orbitals brings, so the crystal may be unstable against one.", "The values with spin–orbit coupling rest on a further run, with no atom moved. All the others leave it out.", "The hull is built from a list of measured and predicted phases of these elements, in the same method. Most of those were relaxed by a learned potential and then loosely by DFT, which in a few left the potential's cell as it was.", "In our tests the cohesive energies of 22 transition metals missed by 0.4 eV per atom on average, and a compound carries its elements' errors in proportion.", "A label such as Na1 counts that element's sites, in the structure's order.", "The formation energy is relative to bcc Na, hcp Y (ferromagnetic in r²SCAN+rVV10, unlike the real metal; the moments lower that metal by about 40 meV per Y atom), fcc Ac and orthorhombic S₈.", "Our list of phases has no other structure of this formula, so none was compared.", "Actinium has no stable isotope, so this crystal is radioactive.", "The gap in r²SCAN+rVV10 is typically 20 to 30% too narrow, by our tests.", "With spin–orbit coupling a gap in r²SCAN+rVV10 is usually too narrow, so it needn't be nearer the real one than the gap without."], "values": {"formation_energy_eV_per_atom": -2.102, "energy_above_hull_meV_per_atom": 32, "cohesive_energy_eV_per_atom": 4.95, "band_gap_eV": 2.79, "gap_is_direct": false, "least_direct_gap_eV": 2.85, "density_g_per_cm3": 4.12, "volume_Å3_per_atom": 24.68, "magnetic_order": "none", "formation_energy_with_spin_orbit_eV_per_atom": -2.102, "band_gap_with_spin_orbit_eV": 2.68, "least_direct_gap_with_spin_orbit_eV": 2.8, "dimensions_of_bonding": 3, "is_polar": false, "nearest_neighbours_Å": {"Y–S": 2.77, "Na–S": 2.89, "Ac–S": 2.94}, "neighbours": {"Na1": "6 S at 2.89 Å [NaS₆ octahedron, angles 86 to 94°]", "Na2": "6 S (4 at 3.02 and 2 at 3.07 Å) [NaS₆ octahedron, angles 87 to 93°]", "Y": "6 S (2 at 2.77 and 4 at 2.80 Å) [YS₆ octahedron, angles 84 to 96°]", "Ac": "6 S (4 at 2.94 and 2 at 2.95 Å) [AcS₆ octahedron, angles 84 to 96°]", "S1": "2 Y at 2.80 Å, 3 Na (1 at 2.89 and 2 at 3.02 Å) and 1 Ac at 2.95 Å", "S2": "1 Y at 2.77 Å, 3 Na (2 at 2.89 and 1 at 3.07 Å) and 2 Ac at 2.94 Å"}, "lowest_mixture_of_other_formulas": [{"formula": "NaAcS2", "space_group": "I4_1/amd", "share_of_atoms": 0.5, "formation_energy_eV_per_atom": -2.11, "structure_is_by_analogy": true}, {"formula": "NaYS2", "space_group": "R-3m", "share_of_atoms": 0.5, "formation_energy_eV_per_atom": -2.157, "structure_is_from": "the Materials Project"}], "energy_above_that_mixture_meV_per_atom": 32}, "structure": {"cell": {"a": 7.015, "b": 4.149, "c": 7.222, "beta": 110.05}, "sites": [["Na", "1a", 0, 0, 0], ["Na", "1f", 0, 0.5, 0.5], ["Y", "1e", 0.5, 0.5, 0], ["Ac", "1g", 0.5, 0, 0.5], ["S", "2m", 0.2668, 0, 0.7714], ["S", "2n", 0.2588, 0.5, 0.2331]], "relaxed_in": "r²SCAN+rVV10", "before_relaxation": {"source": "a calculated one from the Alexandria database", "space_group": "P2/m", "cell": {"a": 7.128, "b": 4.177, "c": 7.261, "beta": 109.88}, "sites": [["Na", "1a", 0, 0, 0], ["Na", "1f", 0, 0.5, 0.5], ["Y", "1e", 0.5, 0.5, 0], ["Ac", "1g", 0.5, 0, 0.5], ["S", "2m", 0.2707, 0, 0.7721], ["S", "2n", 0.2633, 0.5, 0.2351]]}}, "notes_on_the_results": {"notes": ["Through its 6 S, Na1 shares edges with 6 Na, 4 Y and 2 Ac, and corners with 6 Ac. Through its 6 S, Na2 shares edges with 6 Na, 2 Y and 4 Ac, and corners with 6 Y. Through its 6 S, Y shares edges with 6 Na, 2 Y and 4 Ac, and corners with 6 Na. Through its 6 S, Ac shares edges with 6 Na, 4 Y and 2 Ac, and corners with 6 Na.", "No moments survive from a start with parallel spins.", "The band gap is indirect, from a point near k = (0, 0.15, 0) to the zone-boundary point k = (0.5, 0.5, −0.5). The least direct gap lies at Γ. Here k is in the reciprocal axes of the conventional cell."]}, "run_times": {"relaxation_and_ground_state": ["The learned potential PET-MAD, first guess at the structure, which DFT may not use (8 atoms): 10 s on 4 vCPUs (Intel Xeon).", "r²SCAN+rVV10 single point, 3 runs (8 atoms): from 17 s (32 k-points) to 60 s (54 k-points, spin-polarised) on 4 vCPUs (Intel Xeon), summing to 99 s.", "r²SCAN+rVV10 relaxation (8 atoms, 54 k-points, 6 steps): 1.8 min on 4 vCPUs (Intel Xeon).", "r²SCAN+rVV10 single point with band energies (8 atoms, 48 k-points, bands at 115 k-points): 10 s on 16 vCPUs (Intel Xeon).", "r²SCAN+rVV10 single point with band energies, 2 runs (8 atoms, 48 k-points): 23 s (bands at 23 k-points) and 29 s (bands at 45 k-points) on 4 vCPUs (Intel Xeon).", "r²SCAN+rVV10+SOC single point with band energies, 2 runs (8 atoms, 32 k-points): 23 s (bands at 13 k-points) and 85 s (with a search for the band edges over many further k-points) on 16 vCPUs.", "Together these used 49 vCPU-minutes."]}}